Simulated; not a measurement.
{"formula": "AgIn3Sb2Te2", "space_group": "P-4m2", "property": "band gap", "method": {"name": "HSE06, without phonons or spin–orbit coupling, but for the values that name the coupling", "program": "dft", "known_error": "In our tests on 80 compounds of Cu or Ag, HSE06 missed the measured gap by 0.35 eV on average, and was usually too narrow."}, "notes": ["The change that spin–orbit coupling makes to the gap is from HSE06 made self-consistent with it."], "caution": "Some of these results are doubtful; see the notes after them.", "values": {"band_gap_eV": 0.45, "gap_type": "direct", "valence_top_at": "Γ", "conduction_bottom_at": "Γ", "least_direct_gap_eV": 0.45, "band_gap_with_spin_orbit_eV": 0.22, "least_direct_gap_with_spin_orbit_eV": 0.22}, "structure": {"cell": {"a": 4.579, "c": 13.01}, "sites": [["Ag", "1a", 0, 0, 0], ["In", "1d", 0, 0, 0.5], ["In", "2f", 0.5, 0.5, 0.2485], ["Sb", "2g", 0, 0.5, 0.374], ["Te", "2g", 0, 0.5, 0.8799]], "relaxed_in": "r²SCAN+rVV10", "starting_structure": "a calculated one, made by putting other elements into a structure from the Materials Project or the Crystallography Open Database and relaxing it with the learned potential PET-OMat"}, "ground_state": {"method": "r²SCAN+rVV10", "program": "dft", "energy_above_hull_meV_per_atom": 12, "band_gap_eV": 0.1, "band_gap_with_spin_orbit_eV": 0.0, "magnetic_order": "none"}, "notes_on_the_results": {"notes": ["In so narrow a gap the coupling may have inverted the bands, which this calculation doesn't check."]}, "run_times": {"this_property": ["HSE06 single point with band energies, 4 runs (8 atoms): from 34 s (50 k-points, bands at 1 k-point) to 70 s (36 k-points, bands at 3 k-points) on 16 vCPUs (AMD EPYC), summing to 3.3 min.", "HSE06 single point, 2 runs (8 atoms): 30 s (36 k-points) and 32 s (50 k-points) on 16 vCPUs (AMD EPYC).", "HSE06+SOC single point (8 atoms, 36 k-points): 3.4 min on 16 vCPUs (AMD EPYC).", "HSE06+SOC single point with band energies, 3 runs (8 atoms, 36 k-points, bands at 3 k-points): 2.5 to 6.7 min each on 32 vCPUs, summing to 14 min.", "Together these used 9.8 vCPU-hours."]}}